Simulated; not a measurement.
{"property": "capture of carriers at a defect's level", "host": "wurtzite AlN", "formula": "AlN", "space_group": "P6_3mc", "defect": "Ca on a site of Al", "symbol": "Ca_Al", "level": "(+1/0)", "series": ["Capture at the levels of Ca_Al in wurtzite AlN", "Capture at the (+1/0) level of Ca_Al in wurtzite AlN, alone and with a neighbouring defect", "Capture at the (+1/0) level of defects on a site of Al in wurtzite AlN", "Capture at the (+1/0) level of Ca on a cation's site, in several hosts"], "method": "Every value is calculated by DFT, and not measured, in our plane-wave PAW DFT code. Each is under its method's name: the screened hybrid HSE06; DD-r²SCAN, which is r²SCAN with a share of 1/ε∞ = 0.236 of unscreened exact exchange; the middle-range hybrid HISS; or plain r²SCAN, whose gap is too narrow. The cell has 160 sites, on r²SCAN's lattice, with one mean-value k-point and smooth cutoffs centred on 480 eV (HSE06 and HISS) and 510 eV (DD-r²SCAN and r²SCAN). Each charge's start came from a search of many sites, shapes and spins in r²SCAN and HSE06, on an earlier build. HSE06 relaxed those starts. To find two states that a downhill path joins, one charge's structure is then given the other charge and relaxed. Each method relaxed both states at those spins, and followed each along the line through the minima, with closed shells kept unpolarised. Lower electronic states were searched for at both minima's structures, and not at the other points. The points take a looser SCF tolerance than the default, which moved a test's energy by under 0.2 meV. Where the carrier leaves its orbital on the defect, the difference of the two curves is extended as a straight line. Levels have Kumagai and Oba's correction (Phys. Rev. B 89, 195205), and count from that method's own band edges. The ions beyond the cell are added, as a second vibration that a point charge displaces, to the relaxation energies, Huang–Rhys factors, light, barriers and cross-sections. Cross-sections follow Alkauskas, Yan and Van de Walle (Phys. Rev. B 90, 075202), on each method's anharmonic curves. All take HSE06's electron–phonon coupling with the bands within 26 meV of the edge, uncorrected for the cell's charge, and a point charge's Sommerfeld factor at HSE06's harmonic mean mass. That analysis is by our own code. There is no spin–orbit coupling, dispersion term, vibrational entropy or narrowing of the gap by vibrations.", "lab_check": {"result": "This kind missed most of the marks that were set before it was compared with measurements. Only its levels passed. The figures are HSE06's, mostly for Si, Ge and GaN, and no gate oxide or silicon nitride was checked.", "levels": "Passed in HSE06 and DD-r²SCAN, and missed in the other two. 55 of 57 were found, and missed by 0.13 eV on average (10% of the gap), and by up to 0.67. DD-r²SCAN's missed by 0.13, HISS's by 0.18 and r²SCAN's by 0.28. Differences within a host missed by 0.14 eV, which is 90% of their mean size, though those over 0.2 eV had the right sign in 93% of pairs. The only three in oxides (Ga₂O₃ and ZnO) were all about 0.4 eV too shallow (34 to 71% of their depth). HSE06's gaps of GaN and AlN are 8% too narrow, and the other hybrids' 5 to 16% too wide. Oxides' gaps may be further off.", "relaxation_energies": "Missed. 20 were too large by 0.17 eV on average (53% of the measured mean), as an offset and not a factor, and the other hybrids' were larger still. In GaN about 0.07 eV of that comes from how the measured ones are defined. Changes within a host were good to 28%, and those over 0.1 eV had the right sign in 96% of pairs. Ten phonon energies were 37% too low, largely as they leave out the ions beyond the cell.", "light": "Missed. All 16 energies were too low, by 0.45 eV on average (17%; DD-r²SCAN's missed by 12% and HISS's by 11%) and by up to 1.3 in ZnO, though changes over 0.2 eV within a host all had the right sign. Ten widths in GaN were within 11% on average, but their order was unreliable.", "cross_sections": "Missed badly. 30 of 44 got a value. The 16 that release under three times their relaxation energy were off by a median factor of 10, and by up to 10⁵. The other 14 were off by a median factor of about 6,000, and by up to 10¹⁰ or more, nearly all too low, as were all 7 at attractive centres.", "barriers": "Missed. The cross-sections' own had a value for only 11, which missed by 0.02 eV on average, or as much as their size. Of the 16 classical barriers on the curves, 8 were under 0.1 eV, and the rest were 0.12 to 2.3 eV. So a high barrier or a small cross-section here doesn't show that the real capture is slow."}, "known_error": "A random sample, of 69 levels of 25 defects, was repeated in HSE06 in a cell about twice as large, at one k-point. In gaps over 2 eV the levels moved by 0.3% of the gap on average, the relaxation energies by 1.5% of their mean and the barriers by 5% of theirs. In narrower gaps those were 1.3%, 7% and 27%, the last mostly in a few cases. Cross-sections typically moved under twofold, but at worst by over 10⁵ (in Ge). By the later, fuller set of those repeats, about one in nine distances between the minima, and one in seven Huang–Rhys factors, moved by 10% or more. Searching 26 crossings in all coordinates changed their barriers by about 20% of their mean, and lowered 5 by over 0.1 eV. In a small cell, VASP's HSE06 repeated 172 sums of the two relaxation energies to 0.3% of their mean in the wider gaps, and to 0.5% in the narrower. In one more it ended in another electronic state, and was 55% higher. A barrier that rests on an extended curve is rough. Searching 61 defects again, with three times the random moves, found a lower state at 7 of their 183 stable charges (4%).", "definitions": "Q is the mass-weighted distance along the straight line from the higher charge's minimum (x = 0) to the lower's (x = 1). A charge's relaxation energy is its energy at the other's structure above its own minimum. Its phonon energy is from the cell's curvature along Q about that minimum, and its Huang–Rhys factor counts the phonons in its relaxation. A barrier on the curves is the least classical energy at which the two states meet, with the carrier at its band's edge. Tunnelling or a crossing off the line can make a real activation energy far lower, and a repulsive centre's field adds to it. Marcus's is (released − λ)²/4λ, for the mean relaxation energy λ, where the two are within twofold. A capture is inverted if it releases more than the final charge's relaxation energy. Light's energies are vertical ones, between the level and that band's edge. They're given where they lie in the gap and both charges keep the carrier on the defect, and don't show that it glows. A width is at half height, for a Gaussian. It takes one vibration along the line for all those in the cell, and so is narrower than they would give wherever soft and stiff ones both take part. A cross-section is for direct capture by many phonons alone, into one final structure, and is the coefficient over √(3kT/m), with the density-of-states mass. It leaves out capture through excited or hydrogen-like states, other vibrations, Auger capture and light, so a real one can be far larger. The carrier is taken to be in its band, though many oxides trap holes by themselves. A host's atom between the sites, with an empty site beside it, has sometimes just swung aside by about 1 Å, with its bonds whole. A small v is a vacancy.", "notes_with_values_in_HSE06_unless_they_name_another_method": ["Some of these results are doubtful; see the notes after them."], "band_gap_eV": {"HSE06": 5.59, "DD-r²SCAN": 6.65, "HISS": 6.62, "r²SCAN": 4.91}, "level_above_valence_band_eV": {"HSE06": 0.46, "DD-r²SCAN": 1.0, "HISS": 0.91, "r²SCAN": 0.04}, "distance_between_the_minima_u½Å": {"HSE06": 1.43, "DD-r²SCAN": 1.46, "HISS": 1.47, "r²SCAN": 1.15}, "longest_move_of_an_atom_Å": {"HSE06": 0.14, "DD-r²SCAN": 0.14, "HISS": 0.14, "r²SCAN": 0.11}, "part_of_each_relaxation_energy_from_ions_beyond_the_cell_eV": 0.2, "states": [{"charge": 1, "net_spin_μB": 2, "structure_in_HSE06": "One Ca lies on a 4-fold site of Al, with 5 N at 2.16 to 2.85 Å.", "relaxation_is_a_rough_one_from_an_extended_curve_in": "r²SCAN", "relaxation_energy_eV": {"HSE06": 0.65, "DD-r²SCAN": 0.82, "HISS": 0.89, "r²SCAN": 0.37}, "phonon_energy_meV": {"HSE06": 47, "DD-r²SCAN": 49, "HISS": 51, "r²SCAN": 38}, "Huang_Rhys_factor": {"HSE06": 11.0, "DD-r²SCAN": 14.0, "HISS": 15.0, "r²SCAN": 6.2}}, {"charge": 0, "net_spin_μB": 1, "structure_in_HSE06": "One Ca lies on a 4-fold site of Al, with 5 N at 2.18 to 2.91 Å.", "relaxation_energy_eV": {"HSE06": 0.69, "DD-r²SCAN": 0.86, "HISS": 0.93, "r²SCAN": 0.4}, "phonon_energy_meV": {"HSE06": 50, "DD-r²SCAN": 53, "HISS": 55, "r²SCAN": 42}, "Huang_Rhys_factor": {"HSE06": 12.0, "DD-r²SCAN": 14.0, "HISS": 15.0, "r²SCAN": 6.7}}], "electron_capture": {"reaction": "Ca_Al(+1) + e⁻ → Ca_Al(0)", "centre": "attractive", "energy_released_eV": {"HSE06": 5.13, "DD-r²SCAN": 5.65, "HISS": 5.71, "r²SCAN": 4.87}, "barrier_rests_on_an_extended_curve_in": "HSE06, DD-r²SCAN, HISS and r²SCAN", "barrier_on_the_curves_eV": {"HSE06": "over 2.5", "DD-r²SCAN": "over 2.5", "HISS": "over 2.5", "r²SCAN": "over 2.5"}, "Marcus's_barrier_eV": {"HSE06": "over 2.5", "DD-r²SCAN": "over 2.5", "HISS": "over 2.5", "r²SCAN": "over 2.5"}, "emitted_light_eV": {"HSE06": 4.44, "DD-r²SCAN": 4.79, "HISS": 4.78, "r²SCAN": 4.46}, "its_width_at_0_K_eV": {"DD-r²SCAN": 0.53, "HISS": 0.57, "r²SCAN": 0.39}, "absorbed_light_that_frees_the_carrier_eV": {"DD-r²SCAN": 6.46, "HISS": 6.61}, "doubts_on_the_cross_section": "In HSE06 the capture releases over three times its relaxation energy, where one vibration gives far too little, and other routes usually take over. The coupling was taken at a minimum beyond the stretch over which the curves follow one orbital, so it may be another orbital's. An attractive centre often captures much faster through its hydrogen-like states.", "direct_multiphonon_cross_section_at_300_K_cm²": {"HSE06": "under 1e-24", "DD-r²SCAN": "under 1e-24", "HISS": "under 1e-24", "r²SCAN": "under 1e-24"}, "in_HSE06": {"coupling_eV_per_u½Å": 0.014, "coupling_taken_at": "Ca_Al(0)", "Sommerfeld_factor_at_300_K": 11.0}}, "hole_capture": {"reaction": "Ca_Al(0) + h⁺ → Ca_Al(+1)", "centre": "neutral", "energy_released_eV": {"HSE06": 0.46, "DD-r²SCAN": 1.0, "HISS": 0.91, "r²SCAN": 0.04}, "barrier_rests_on_an_extended_curve_in": "HSE06 and DD-r²SCAN", "barrier_on_the_curves_eV": {"HSE06": 0.02, "DD-r²SCAN": 0.01, "HISS": 0.0, "r²SCAN": 0.08}, "Marcus's_barrier_eV": {"HSE06": 0.02, "DD-r²SCAN": 0.01, "HISS": 0.0, "r²SCAN": 0.08}, "emitted_light_eV": {"DD-r²SCAN": 0.18}, "absorbed_light_that_frees_the_carrier_eV": {"HSE06": 1.16, "DD-r²SCAN": 1.86, "HISS": 1.83, "r²SCAN": 0.44}, "doubts_on_the_cross_section": "The coupling was taken at a minimum beyond the stretch over which the curves follow one orbital, so it may be another orbital's.", "direct_multiphonon_cross_section_at_300_K_cm²": {"HSE06": 3.3e-15, "DD-r²SCAN": 5.1e-15, "HISS": 5.9e-15, "r²SCAN": 2.9e-16}, "its_range_among_the_hybrids_in_decades": 0.3, "in_HSE06": {"coupling_eV_per_u½Å": 0.032, "coupling_taken_at": "Ca_Al(+1)", "Sommerfeld_factor_at_300_K": 1.0, "coefficient_at_300_K_cm³_per_s": 3.1e-08, "cross_section_cm²": {"150 K": 4.9e-15, "450 K": 2.5e-15}, "its_activation_energy_near_300_K_eV": -0.02}}, "agreement_between_methods": {"the_level_lies": {"in the gap's lower half": "HSE06, DD-r²SCAN, HISS and r²SCAN"}, "the_lower_barrier_on_the_curves_is": {"the hole's": "HSE06, DD-r²SCAN, HISS and r²SCAN"}, "the_electron's_capture_is": {"inverted": "HSE06, DD-r²SCAN, HISS and r²SCAN"}, "the_hole's_capture_is": {"not inverted": "HSE06 and r²SCAN", "inverted": "DD-r²SCAN and HISS"}, "range_of_λ_among_the_hybrids_as_percent_of_its_mean": 30}, "atoms_in_HSE06": {"orbital_that_takes_the_carrier": "By Löwdin's projections at x = 0.5 and one k-point, which can make like atoms differ, it has 59% on N4 (mostly p), 5% on N6 (mostly p) and 5% on N7 (mostly p), and 5% on the half of the atoms that is furthest from the defect.", "bonds_and_near_distances_that_change_most_Å_from_+1_to_0": ["Al1–N4 1.939 → 1.842", "Al3–N4 1.906 → 1.828", "Al2–N4 1.906 → 1.829", "N5–Ca1 2.847 → 2.911", "N4–Ca1 2.230 → 2.179", "N5–Al1 1.892 → 1.931"], "columns": "atom | place at x = 0, in Å from the defect's middle | move to x = 1, in Å | moments at x = 0 and 1, in μB | Bader charges likewise", "nearest_atoms": ["Ca1 | 0.00 0.00 0.00 | 0.08 -0.03 0.05 | 0.14 0.07 | 1.46 1.44", "N1 | 0.00 -2.10 -0.52 | 0.00 -0.03 -0.01 | 0.02 0.01 | -2.37 -2.38", "N2 | 0.00 -0.06 2.23 | 0.01 -0.01 0.05 | 0.01 0.00 | -2.39 -2.40", "N3 | 1.89 1.02 -0.58 | 0.03 0.01 -0.01 | 0.65 0.65 | -1.79 -1.80", "N4 | -1.89 1.03 -0.58 | 0.12 -0.07 0.05 | 0.65 0.01 | -1.80 -2.38", "N5 | 0.00 -0.07 -2.85 | 0.01 0.00 -0.02 | 0.02 0.01 | -2.47 -2.47", "Al1 | -1.61 0.86 -2.49 | 0.00 0.00 0.13 | 0.02 0.00 | 2.48 2.48", "Al2 | -1.60 2.75 0.18 | -0.02 -0.09 -0.04 | 0.02 0.00 | 2.48 2.48", "Al3 | -3.22 -0.11 0.18 | 0.07 0.06 -0.04 | 0.02 0.00 | 2.48 2.48", "N6 | -3.14 3.55 -0.46 | 0.00 0.02 0.01 | 0.05 0.00 | -2.44 -2.48", "N7 | -4.69 0.83 -0.46 | -0.02 -0.01 0.01 | 0.06 0.01 | -2.44 -2.48"]}, "curves_in_HSE06": {"columns": "x | Q in u½Å | the cell's energy in eV above its own minimum, of Ca_Al(+1) | of Ca_Al(0). Brackets mark a point that the curve leaves out, as one charge's electrons are changing their state there or before it, and a dash one that wasn't obtained.", "points": ["-2.26 | -3.24 | 2.575 | –", "-1.63 | -2.34 | 1.388 | –", "-1.06 | -1.52 | 0.594 | (1.309)", "-0.51 | -0.74 | 0.142 | (0.786)", "0.00 | 0.00 | 0.000 | (0.492)", "0.25 | 0.36 | 0.033 | 0.314", "0.50 | 0.72 | 0.131 | 0.147", "0.75 | 1.08 | 0.284 | 0.038", "1.00 | 1.43 | (0.453) | 0.000", "1.48 | 2.13 | (0.643) | 0.149", "1.97 | 2.82 | – | 0.607", "2.46 | 3.53 | – | 1.405", "2.97 | 4.26 | – | 2.604"]}, "host_crystal": {"primitive_cell_Å": ["3.1071 0.0000 0.0000", "-1.5536 2.6908 0.0000", "0.0000 0.0000 4.9789"], "supercell_matrix": [[-4, 0, 0], [1, -2, 2], [2, 5, 0]], "nearest_image_Å": 12.4, "means_over_directions_in_r²SCAN": {"optical_permittivity": 4.24, "static_permittivity": 8.23, "mean_longitudinal_optical_phonon_meV": 113}, "masses_of_one_band_and_valley_in_HSE06": {"electron": {"density_of_states": 0.3, "harmonic_mean": 0.3}, "hole": {"density_of_states": 1.6, "harmonic_mean": 0.64}}}, "notes_on_the_results": {"notes_with_values_in_HSE06_unless_they_name_another_method": ["In HSE06 the carrier changes its orbital on the defect between the minima. The curves keep to one orbital, so barriers beyond that change are less sure.", "In r²SCAN the carrier moves to other atoms on the way to the conduction band, and the curves follow it. Its first orbital might give a lower barrier."]}, "run_times": ["HSE06 relaxation and search for lower electronic states in our DFT code, 3 runs (160 atoms): 17 to 22 s each on one H100.", "HSE06 in our DFT code: both charges' relaxations, the points of both curves, and the searches for lower electronic states (160 atoms): 131 s on one H100.", "HSE06 relaxation of the perfect supercell, and band edges in the primitive cell, in our DFT code (160 atoms): 16 s on one H200.", "HSE06 electron–phonon couplings with the band edges in our DFT code (160 atoms): 103 s on one H100.", "DD-r²SCAN in our DFT code: both charges' relaxations, the points of both curves, and the searches for lower electronic states (160 atoms): 164 s on one H100.", "DD-r²SCAN relaxation of the perfect supercell, and band edges in the primitive cell, in our DFT code (160 atoms): 17 s on one H200.", "HISS in our DFT code: both charges' relaxations, the points of both curves, and the searches for lower electronic states (160 atoms): 169 s on one H100.", "HISS relaxation of the perfect supercell, and band edges in the primitive cell, in our DFT code (160 atoms): 34 s on one H200.", "r²SCAN in our DFT code: both charges' relaxations, the points of both curves, and the searches for lower electronic states (160 atoms): 662 s on 32 vCPUs (AMD EPYC 9755).", "r²SCAN relaxation of the perfect supercell, and band edges in the primitive cell, in our DFT code (160 atoms): 12 s on one H200."]}